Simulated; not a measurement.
{"series": "Loss of I from BIₙ as a radical, in the gas", "what_changes": "the number of ligands, n", "about": "These values are gathered from the members' own records, and the series may have further members that aren't given here. A pair of members is compared in the methods that have both. The methods disagree on it if two put it in opposite orders, each by more than any stated margin, and it's otherwise too close to tell if one is within that margin. Signs are counted likewise. A percentage is null where the mean size is within the margin. Agreement between methods doesn't show that they're right.", "quantities": [{"quantity": "the reaction's enthalpy at 298 K, in kJ/mol", "methods_and_checks": ["Single points, in Gaussian bases, on PBE0-D3(BJ) structures, with shared vibrational and spin–orbit terms. CCSD(T) is in a triple-zeta basis, with MP2's correction to quadruple zeta. A member may never have been made. The check that follows covers only the members that are marked as within it. On 36 measured main-group bond enthalpies (nearly all to H, halogens or alkyls, and none of them to Ga or In), ωB97M-V is off by a mean of 10 kJ/mol (3.1%), and passes the marks that were set beforehand."], "members": [{"member": "BI2", "ωB97M-V": 189.7, "PBE0-D3(BJ)": 236.4, "r²SCAN-D4": 242.9, "ωB97M(2)": 209.5, "CCSD(T)": 196.1}, {"member": "BI", "ωB97M-V": 322.2, "PBE0-D3(BJ)": 334.2, "r²SCAN-D4": 333.8, "ωB97M(2)": 329.2, "CCSD(T)": 327.2}], "agreement": {"margin": 4.0, "all methods": {"on_each_member's_sign": {"agree": 2, "disagree": 0}, "on_each_pair's_order": {"agree": 1, "disagree": 0}}, "PBE0-D3(BJ) against ωB97M-V": {"on_each_member's_sign": {"agree": 2, "disagree": 0}, "on_each_pair's_order": {"agree": 1, "disagree": 0}, "mean_difference": 29.4, "mean_absolute_difference_as_percent_of_the_mean_size": 11.5, "mean_absolute_difference_in_changes_between_members_as_percent_of_their_mean_size": 26.2}, "r²SCAN-D4 against ωB97M-V": {"on_each_member's_sign": {"agree": 2, "disagree": 0}, "on_each_pair's_order": {"agree": 1, "disagree": 0}, "mean_difference": 32.4, "mean_absolute_difference_as_percent_of_the_mean_size": 12.7, "mean_absolute_difference_in_changes_between_members_as_percent_of_their_mean_size": 31.4}, "ωB97M(2) against ωB97M-V": {"on_each_member's_sign": {"agree": 2, "disagree": 0}, "on_each_pair's_order": {"agree": 1, "disagree": 0}, "mean_difference": 13.4, "mean_absolute_difference_as_percent_of_the_mean_size": 5.2, "mean_absolute_difference_in_changes_between_members_as_percent_of_their_mean_size": 9.7}, "CCSD(T) against ωB97M-V": {"on_each_member's_sign": {"agree": 2, "disagree": 0}, "on_each_pair's_order": {"agree": 1, "disagree": 0}, "mean_difference": 5.7, "mean_absolute_difference_as_percent_of_the_mean_size": 2.2, "mean_absolute_difference_in_changes_between_members_as_percent_of_their_mean_size": 1.1}}}, {"quantity": "the length of the bond that breaks, in Å", "methods_and_checks": ["Relaxed in PBE0-D3(BJ), in the DFT code. On 33 measured gas-phase bond lengths, PBE0-D3(BJ) is off by a mean of 0.009 Å (0.5%), and passes the marks that were set beforehand."], "members": [{"member": "BI2", "PBE0-D3(BJ)": 2.087}, {"member": "BI", "PBE0-D3(BJ)": 2.133}]}]}